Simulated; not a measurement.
{"formula": "NaCrF6", "space_group": "Pnma", "property": "dielectric response", "method": {"name": "r²SCAN+U (U = 1 eV on Cr) finite displacements for the vibrations and the Born charges, by forces and Berry phases, and HSE06 perturbation theory for the electronic permittivity, at 0 K, in its magnetic order", "program": "dft", "known_error": "In our tests of this method on magnetic insulators in which HSE06 gave a value, most of them with a U, the electronic permittivity was typically 5% from the measured one (12 crystals, whose mean errors reached 10%), and the static one typically 7% (15, many measured at room temperature, whose mean errors reached 21%)."}, "notes": ["Perturbation theory here doesn't take r²SCAN with spin, so the electronic permittivity is HSE06's, on the same structure.", "The indices and the reflectance, at normal incidence, hold well below the gap and above the vibrations, and the polarisability is by Clausius and Mossotti's relation. A single permittivity is a mean over directions, and the single index and the reflectance follow from the mean electronic permittivity. The principal indices are listed lowest first, and the birefringence is their spread.", "Tensors have x along a and y in the plane of a and b, and a Born tensor is that of the atom at its site's listed position, with a row for each direction of the field. An element's sites are numbered in the structure's order.", "The listed frequencies are harmonic, at Γ and transverse, with each degenerate set given once. Stability away from Γ wasn't calculated.", "The remaining notes are on the crystal's structure and ground state.", "In our tests on five chlorides and bromides, the gap in r²SCAN with a U was up to 1.5 eV too narrow. We have tested no fluoride, whose gap may be several eV too narrow.", "r²SCAN+U can choose the wrong magnetic order, or give one to a crystal that really has none."], "caution": "Some of these results are doubtful; see the notes after them.", "values": {"static_permittivity": 5.63, "electronic_permittivity": 2.33, "ionic_permittivity": 3.29, "refractive_index": 1.53, "principal_refractive_indices": [1.519, 1.519, 1.544], "birefringence": 0.025, "reflectance_below_the_gap": 0.044, "electronic_polarisability_Å3_per_formula_unit": 7.67, "static_permittivity_tensor": [[5.56, 0, 0], [0, 5.83, 0], [0, 0, 5.49]], "electronic_permittivity_tensor": [[2.31, 0, 0], [0, 2.31, 0], [0, 0, 2.38]], "born_charges_e": [{"site": "Na", "mean": 1.3, "tensor": [[1.37, 0, -0.03], [0, 1.31, 0], [0.19, 0, 1.22]]}, {"site": "Cr", "mean": 4.31, "tensor": [[4.14, 0, 0.13], [0, 4.27, 0], [-0.06, 0, 4.52]]}, {"site": "F1", "mean": -0.95, "tensor": [[-0.68, 0, -0.49], [0, -0.49, 0], [-0.42, 0, -1.7]]}, {"site": "F2", "mean": -0.84, "tensor": [[-0.57, 0, -0.4], [0, -0.5, 0], [-0.46, 0, -1.43]]}, {"site": "F3", "mean": -0.93, "tensor": [[-1.03, -0.67, 0.23], [-0.66, -1.17, 0.38], [0.21, 0.29, -0.59]]}, {"site": "F4", "mean": -0.98, "tensor": [[-1.1, -0.61, -0.18], [-0.7, -1.12, -0.29], [-0.28, -0.28, -0.72]]}], "infrared_active_frequencies_cm-1": [50, 63, 74, 90, 97, 110, 148, 153, 154, 172, 174, 189, 208, 208, 208, 291, 295, 304, 312, 313, 328, 330, 339, 354, 356, 517, 526, 545, 641, 647, 658, 670, 677, 721, 760], "permittivity_that_each_adds": [0.12, 0.04, 0.0, 0.2, 0.05, 0.03, 0.28, 0.15, 0.6, 0.58, 0.08, 0.03, 0.19, 0.0, 0.01, 0.0, 0.01, 0.09, 0.0, 0.01, 0.03, 0.02, 0.03, 0.01, 0.0, 0.03, 0.0, 0.03, 0.25, 0.09, 0.06, 0.14, 0.01, 0.12, 0.01], "other_optical_frequencies_cm-1": [45, 50, 55, 57, 67, 68, 70, 72, 75, 77, 79, 80, 94, 105, 105, 152, 154, 166, 168, 176, 176, 179, 180, 181, 189, 195, 203, 206, 207, 208, 294, 296, 296, 296, 308, 312, 315, 330, 332, 334, 337, 345, 352, 352, 516, 525, 532, 543, 545, 643, 647, 648, 659, 673, 684, 718, 732, 776], "highest_polar_longitudinal_frequency_cm-1": 798}, "structure": {"cell": {"a": 9.417, "b": 5.836, "c": 7.603}, "sites": [["Na", "4c", 0.0028, 0.25, 0.1651], ["Cr", "4c", 0.23, 0.25, 0.6169], ["F", "4c", 0.1653, 0.25, 0.4003], ["F", "4c", 0.305, 0.25, 0.8217], ["F", "8d", 0.1072, 0.0339, 0.6749], ["F", "8d", 0.1419, 0.5365, 0.0494]], "relaxed_in": "r²SCAN+U (U = 1 eV on Cr)", "starting_structure": "a calculated one from the Materials Project"}, "ground_state": {"method": "r²SCAN+U", "program": "dft", "energy_above_hull_meV_per_atom": 0, "magnetic_order": "ferromagnetic", "kind_of_order_is_decided_in_this_method": false}, "notes_on_the_results": {"notes": ["Of the 3.29 that the ions add to the mean permittivity, 0.60 comes from the vibration at 154 cm⁻¹ (kinetic energy 68% Na and 31% F), 0.58 from that at 172 cm⁻¹ (76% Na and 24% F) and 0.28 from that at 148 cm⁻¹ (94% F). The lowest vibration that adds 0.1 or more is at 50 cm⁻¹ (99% F), and adds 0.12. The polar vibrations' mean frequency, weighted by what each adds and taken over inverse squares, is 141 cm⁻¹.", "The lowest optical vibration's kinetic energy is 93% F, and the highest one's 59% F and 41% Cr.", "Where the gap without exact exchange is narrow or closed, as it is here, HSE06's electronic permittivity can be far off.", "The structure's symmetry forbids piezoelectricity.", "A comparison in PBEsol, with a U of 2.8 eV on Cr, on the crystal relaxed again, gave no result. One of its runs stopped before its end. That relaxation, and any run in PBEsol with phonons or Berry phases, count in this record's times, but not in its values.", "The remaining notes are on the crystal's structure and ground state.", "The magnetic order is undecided, since the lowest states are too close to rank with confidence.", "The gap depends on the order: in r²SCAN+U and on the same k-points, another state, with opposed spins and no net moment, has a gap that is 0.13 eV wider."]}, "run_times": {"this_property": ["r²SCAN+U finite-difference Γ-point phonons with their ground state (32 atoms, 60 k-points, spin-polarised): 86 min on 16 vCPUs (Intel Xeon).", "r²SCAN+U single point with Berry-phase polarisation, 29 runs (32 atoms, 140 k-points, spin-polarised): 31 s to 6.6 min each on 16 vCPUs, summing to 82 min.", "HSE06 single point (32 atoms, 24 k-points, spin-polarised): 13 min on 16 vCPUs (Intel Xeon).", "HSE06 DFPT permittivity and Born charges with their ground state (32 atoms, 24 k-points, further k-points of its own for the field's response, spin-polarised): 21 min on 32 vCPUs (Intel Xeon).", "PBEsol+U single point, 2 runs (32 atoms, 24 k-points, spin-polarised): 17 to 18 s each on 4 vCPUs (AMD EPYC).", "PBEsol+U single point, 2 runs (32 atoms, spin-polarised): 19 s (90 k-points) and 21 s (96 k-points) on 16 vCPUs (AMD EPYC).", "PBEsol+U search for the lowest filling of the orbitals (32 atoms, 8 k-points, spin-polarised, light settings): 3.3 min on 4 vCPUs (AMD EPYC).", "PBEsol+U relaxation (32 atoms, 54 k-points, spin-polarised, 7 steps): 27 s on 16 vCPUs (AMD EPYC).", "PBEsol+U single point with band energies, 2 runs (32 atoms, 90 k-points, spin-polarised): 24 s (bands at 26 k-points) and 35 s (bands at 88 k-points) on 16 vCPUs (AMD EPYC).", "PBEsol+U DFPT Γ-point phonons, permittivity and Born charges with their ground state, unfinished (32 atoms, 48 k-points, spin-polarised): 75 min on 16 vCPUs (Intel Xeon).", "Together these used 81 vCPU-hours."]}}